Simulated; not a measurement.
{"formula": "Ti3Sn", "space_group": "Pmmn", "property": "magnetic ground state among collinear orders", "method": {"name": "r²SCAN", "program": "dft", "known_error": "On metals with no moment on V to Ni or in an f shell in our tests, it told rightly whether a magnet has a net moment or is an antiferromagnet in 4 of 7, gave moments to 7 of 18 that have no magnetic order, and made weak magnets' moments several times too large. Its competing phases and elements may have used any of our builds. Put on one zero, their energies agreed within 0.13 meV per atom in nine of ten, but about one magnetic run in fifty ended in another state."}, "notes": ["The moments are spins alone, and a site's is that within a sphere whose radius is about 0.4 of its atom's shortest bond.", "A label such as Ti1 counts that element's sites, in the structure's order.", "The values with spin–orbit coupling rest on a further run, with no atom moved and the spins started along c. All the others leave it out.", "r²SCAN can give a metal moments that are too large, or that the real one lacks, and can choose the wrong order."], "caution": "Some of these results are doubtful; see the notes after them.", "values": {"magnetic_order": "antiferromagnetic", "kind_of_order_is_decided_in_this_method": true, "net_moment_μB_per_formula_unit": 0.0, "site_moments_μB": {"Ti1": [0.9, -0.9], "Ti2": [0.53, -0.53]}, "with_spin_orbit": {"sizes_of_spin_moments_μB": {"Ti": {"from": 0.53, "to": 0.89}}}, "without_it_on_the_same_k_points": {"sizes_of_spin_moments_μB": {"Ti": {"from": 0.53, "to": 0.89}}}, "list_of_orders": [{"order": "the ground state's order (spins opposed in all of the Ti2–Ti2 pairs at 2.82 Å, none at 2.85 Å, 1/3 of the Ti1–Ti2 pairs at 2.99 Å and all at 3.02 Å)", "energy_meV_per_magnetic_atom": -11.0}, {"order": "spins opposed in none of the Ti2–Ti2 pairs at 2.82 Å, none at 2.85 Å, all of the Ti1–Ti2 pairs at 2.99 Å and none at 3.02 Å (0.4 to 0.8 μB on Ti)", "energy_meV_per_magnetic_atom": -7.4}, {"order": "spins opposed in none of the Ti2–Ti2 pairs at 2.82 Å, none at 2.85 Å, all of the Ti1–Ti2 pairs at 2.99 Å and all at 3.02 Å (0.4 μB on Ti)", "energy_meV_per_magnetic_atom": 0}]}, "structure": {"origin_choice": 2, "cell": {"a": 4.759, "b": 5.755, "c": 5.279}, "sites": [["Ti", "2a", 0.25, 0.25, 0.1505], ["Ti", "4e", 0.25, 0.0019, 0.6452], ["Sn", "2b", 0.25, 0.75, 0.1592]], "relaxed_in": "r²SCAN", "starting_structure": "a calculated one from the Open Quantum Materials Database"}, "ground_state": {"method": "r²SCAN", "program": "dft", "energy_above_hull_meV_per_atom": 24}, "notes_on_the_results": {"notes": ["By their coarse meshes of k-points, the list's energies can be several meV off.", "The crystal lies 24 meV per atom above another structure of this formula, one built by analogy in space group Pm-3n.", "Another structure of this formula, one from the Materials Project in space group Cmcm, lies 11 meV per atom below the crystal.", "Spins are opposed in all of the Ti2–Ti2 pairs at 2.83 Å and in none at 2.86 Å. The spins form alternating (120) layers, 1.2 Å apart.", "This is the lowest state found from 26 collinear starts. The list's distances and energies, per Ti, are from rougher runs with fewer k-points, on the structure relaxed from parallel spins. With the two compared states relaxed and with the full k-points, this state lies 12.9 meV per Ti below the state that parallel spins led to. Some spins of a parallel start turned over by themselves, so there is no relaxed parallel state to compare with. The list leaves out further states, from +2.9 up."]}}